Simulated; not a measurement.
{"series": "Rh(PF3)4* → Rh(PF3)3* + PF3*, on the clean faces of conductors", "what_changes": "the face", "about": "These values are gathered from the members' own records, and the series may have further members that aren't given here. A pair of members is compared in the methods that have both. The methods disagree on it if two put it in opposite orders, each by more than any stated margin, and it's otherwise too close to tell if one is within that margin. Signs are counted likewise. A percentage is null where the mean size is within the margin. Agreement between methods doesn't show that they're right.", "quantities": [{"quantity": "the reaction's energy, in eV", "methods_and_checks": ["Plane-wave PAW DFT. rev-vdW-DF2 made the structures and vibrations, from starts that learned potentials proposed, and r²SCAN+rVV10, optB88-vdW and RPBE are single points on those structures. optB88-vdW is close kin to rev-vdW-DF2, so their agreement shows little, and RPBE has no dispersion, so it binds large fragments too weakly. A star marks what is adsorbed. Each fragment is alone in its cell on a clean face, where a film that grows is crowded and rough. Energies are electronic, with no zero-point energy unless they say so. Against 9 binding energies of H, O and small molecules on Ru, Rh and Ir, derived from measurements, the mean absolute error was 0.33 eV (29% of the mean size) in rev-vdW-DF2, 0.49 (43%) in r²SCAN+rVV10, 0.33 (29%) in optB88-vdW and 0.29 (25%) in RPBE. In rev-vdW-DF2, all of them were too strong. RPBE's error is mostly that of NH₃ and two alkanes, which it binds too weakly or not at all. In rev-vdW-DF2, 7 differences between them of over 0.2 eV (0.61 on average) were 25% off, and 100% had the right sign. So rev-vdW-DF2 missed our pass mark (0.2 eV and 25%, with differences under 50% off and 85% right in sign). Trends between faces are barely tested. No measured case had a halogen, a precursor or a large ligand, or was on Mo or a compound. In all 26 whole reactions that were checked against tabulated enthalpies (of metal halides, carbonyls and RuO₄), all four methods put the way from the gaseous precursor to the film too far uphill, by a mean 1.6 to 1.9 eV a molecule (47% to 57% of the mean size). Their spread doesn't show this error, and how it's shared among the steps is unknown."], "members": [{"member": "MnP-type RhSi(011)", "rev-vdW-DF2": -1.72, "r²SCAN+rVV10": -1.82, "optB88-vdW": -1.67, "RPBE": -2.32}, {"member": "Rh(111)", "note": "Rh(PF3)3* is 0.13 eV higher in rev-vdW-DF2 in the lowest pose found with no bond past the usual limit.", "rev-vdW-DF2": -1.59, "r²SCAN+rVV10": -1.52, "optB88-vdW": -1.65, "RPBE": -2.0}, {"member": "RhAl(110)", "rev-vdW-DF2": -1.86, "r²SCAN+rVV10": -2.03, "optB88-vdW": -1.87, "RPBE": -2.27}], "agreement": {"margin": 0.05, "all methods but RPBE": {"on_each_member's_sign": {"agree": 3, "disagree": 0}, "on_each_pair's_order": {"agree": 2, "disagree": 0, "too_close_to_tell": 1}}, "all methods": {"on_each_member's_sign": {"agree": 3, "disagree": 0}, "on_each_pair's_order": {"agree": 1, "disagree": 0, "too_close_to_tell": 2}}, "r²SCAN+rVV10 against rev-vdW-DF2": {"on_each_member's_sign": {"agree": 3, "disagree": 0}, "on_each_pair's_order": {"agree": 3, "disagree": 0}, "mean_difference": -0.0667, "mean_absolute_difference_as_percent_of_the_mean_size": 6.6, "mean_absolute_difference_in_changes_between_members_as_percent_of_their_mean_size": 88.9}, "optB88-vdW against rev-vdW-DF2": {"on_each_member's_sign": {"agree": 3, "disagree": 0}, "on_each_pair's_order": {"agree": 2, "disagree": 0, "too_close_to_tell": 1}, "mean_difference": -0.00667, "mean_absolute_difference_as_percent_of_the_mean_size": 2.3, "mean_absolute_difference_in_changes_between_members_as_percent_of_their_mean_size": 40.7}, "RPBE against rev-vdW-DF2": {"on_each_member's_sign": {"agree": 3, "disagree": 0}, "on_each_pair's_order": {"agree": 2, "disagree": 0, "too_close_to_tell": 1}, "mean_difference": -0.473, "mean_absolute_difference_as_percent_of_the_mean_size": 27.5, "mean_absolute_difference_in_changes_between_members_as_percent_of_their_mean_size": 70.4}}}, {"quantity": "the barrier, as the rise from the reactants to the highest of them, the top and the products, in eV", "methods_and_checks": ["Plane-wave PAW DFT. rev-vdW-DF2 made the structures and vibrations, from starts that learned potentials proposed, and r²SCAN+rVV10, optB88-vdW and RPBE are single points on those structures. optB88-vdW is close kin to rev-vdW-DF2, so their agreement shows little, and RPBE has no dispersion, so it binds large fragments too weakly. A star marks what is adsorbed. Each fragment is alone in its cell on a clean face, where a film that grows is crowded and rough. Energies are electronic, with no zero-point energy unless they say so. Against 15 barriers of small molecules on Ru, Rh, Ir and NiAl, derived from measurements (three are those of functionals that match molecular beams, one of them RPBE), the mean absolute error was 0.41 eV (46% of the mean size) in rev-vdW-DF2, 0.50 (55%) in r²SCAN+rVV10, 0.35 (39%) in optB88-vdW and 0.16 (18%) in RPBE. On average rev-vdW-DF2 put the 7 from the gas 0.56 eV (77%) too low, the 5 splittings on the surface 0.29 eV (31%) too low and the 3 recombinations 0.28 eV (22%) too high. In rev-vdW-DF2, 29 differences between them of over 0.2 eV (0.87 on average) were 58% off, and 86% had the right sign. So rev-vdW-DF2 missed our pass mark (0.2 eV and 25%, with differences under 50% off and 85% right in sign). RPBE met it. Trends between faces are barely tested. No measured case had a halogen, a precursor or a large ligand, or was on Mo or a silicide. In all 26 whole reactions that were checked against tabulated enthalpies (of metal halides, carbonyls and RuO₄), all four methods put the way from the gaseous precursor to the film too far uphill, by a mean 1.6 to 1.9 eV a molecule (47% to 57% of the mean size). Their spread doesn't show this error, and how it's shared among the steps is unknown."], "members": [{"member": "MnP-type RhSi(011)", "note": "On the lowest proposed path DFT found no saddle, and its start relaxed straight to the products.", "rev-vdW-DF2": 0.08, "r²SCAN+rVV10": 0.05, "optB88-vdW": 0.08, "RPBE": 0.0}, {"member": "Rh(111)", "note": "Rh(PF3)3* is 0.13 eV higher in rev-vdW-DF2 in the lowest pose found with no bond past the usual limit.", "rev-vdW-DF2": 0.1, "r²SCAN+rVV10": 0.13, "optB88-vdW": 0.1, "RPBE": 0.06}, {"member": "RhAl(110)", "note": "On a rigid slab the saddle has no imaginary mode, so its lowest one is left out of the rates.", "rev-vdW-DF2": 0.06, "r²SCAN+rVV10": 0.0, "optB88-vdW": 0.01, "RPBE": 0.0}], "agreement": {"margin": 0.05, "all methods but RPBE": {"on_each_member's_sign": {"agree": 1, "disagree": 0, "too_close_to_tell": 2}, "on_each_pair's_order": {"agree": 0, "disagree": 0, "too_close_to_tell": 3}}, "all methods": {"on_each_member's_sign": {"agree": 1, "disagree": 0, "too_close_to_tell": 2}, "on_each_pair's_order": {"agree": 0, "disagree": 0, "too_close_to_tell": 3}}, "r²SCAN+rVV10 against rev-vdW-DF2": {"on_each_member's_sign": {"agree": 1, "disagree": 0, "too_close_to_tell": 2}, "on_each_pair's_order": {"agree": 0, "disagree": 0, "too_close_to_tell": 3}, "mean_difference": -0.02, "mean_absolute_difference_as_percent_of_the_mean_size": 50.0, "mean_absolute_difference_in_changes_between_members_as_percent_of_their_mean_size": null}, "optB88-vdW against rev-vdW-DF2": {"on_each_member's_sign": {"agree": 2, "disagree": 0, "too_close_to_tell": 1}, "on_each_pair's_order": {"agree": 0, "disagree": 0, "too_close_to_tell": 3}, "mean_difference": -0.0167, "mean_absolute_difference_as_percent_of_the_mean_size": 20.8, "mean_absolute_difference_in_changes_between_members_as_percent_of_their_mean_size": null}, "RPBE against rev-vdW-DF2": {"on_each_member's_sign": {"agree": 1, "disagree": 0, "too_close_to_tell": 2}, "on_each_pair's_order": {"agree": 0, "disagree": 0, "too_close_to_tell": 3}, "mean_difference": -0.06, "mean_absolute_difference_as_percent_of_the_mean_size": 75.0, "mean_absolute_difference_in_changes_between_members_as_percent_of_their_mean_size": null}}}]}